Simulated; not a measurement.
{"series": "Ions by the loss of O from VOBrₙ, in the gas", "what_changes": "the number of Br ligands, n", "about": "These values are gathered from the members' own records, and the series may have further members that aren't given here. A pair of members is compared in the methods that have both. The methods disagree on it if two put it in opposite orders, each by more than any stated margin, and it's otherwise too close to tell if one is within that margin. Signs are counted likewise. A percentage is null where the mean size is within the margin. Agreement between methods doesn't show that they're right.", "quantities": [{"quantity": "the threshold at 0 K of dissociative attachment, with the electron on what is lost, in eV", "methods_and_checks": ["A threshold is the least energy that an electron has to bring for the parts at rest, with no barrier or resonance calculated, and a negative one means that the step gives out energy. Single points in PySCF, in a triple-zeta basis with diffuse functions (quadruple zeta for CCSD(T)), on ωB97X-D3(BJ) structures, with a shared spin–orbit shift and, unless the value is vertical, zero-point energy. A member may never have been made. Each ion has the lowest form that any start reached. Other isomers weren't searched for, and may lie lower. Thresholds of attachment aren't checked against measurements."], "members": [{"member": "e⁻ + VO → V + O⁻", "note": "The methods disagree on the spin of V: the sextet is lower in PBE0-D3(BJ) and r²SCAN-D4, by up to 0.53 eV. The relaxed V is taken as the quartet in every method. ωB97M-V is 0.52 eV from CCSD(T) for this value, so the main value is unsure. Its own record has more doubts.", "ωB97M-V": 4.58, "PBE0-D3(BJ)": 5.23, "r²SCAN-D4": 5.64, "B2GP-PLYP-D3(BJ)": 5.06, "CCSD(T)": 5.1}, {"member": "e⁻ + VOBr → VBr + O⁻", "note": "ωB97M-V is 0.56 eV from CCSD(T) for this value, so the main value is unsure. CCSD(T) is unsure, since its triples move it by 0.79 eV for this value.", "ωB97M-V": 4.82, "PBE0-D3(BJ)": 4.83, "r²SCAN-D4": 4.97, "B2GP-PLYP-D3(BJ)": 5.32, "CCSD(T)": 5.39}, {"member": "e⁻ + VOBr2 → VBr2 + O⁻", "note": "ωB97M-V is 0.71 eV from CCSD(T) for this value, so the main value is unsure. CCSD(T) is unsure, since its triples move it by 1.17 eV for this value.", "ωB97M-V": 3.97, "PBE0-D3(BJ)": 4.14, "r²SCAN-D4": 4.74, "B2GP-PLYP-D3(BJ)": 4.83, "CCSD(T)": 4.68}, {"member": "e⁻ + VOBr3 → VBr3 + O⁻", "note": "ωB97M-V is 1.09 eV from CCSD(T) for this value, so the main value is unsure. CCSD(T) is unsure, since its triples move it by 1.55 eV for this value. Its own record has more doubts.", "ωB97M-V": 3.62, "PBE0-D3(BJ)": 3.89, "r²SCAN-D4": 4.67, "CCSD(T)": 4.71}]}, {"quantity": "the threshold at 0 K of dissociative ionisation, in eV", "methods_and_checks": ["A threshold is the least energy that an electron has to bring for the parts at rest, with no barrier or resonance calculated, and a negative one means that the step gives out energy. Single points in PySCF, in a triple-zeta basis with diffuse functions (quadruple zeta for CCSD(T)), on ωB97X-D3(BJ) structures, with a shared spin–orbit shift and, unless the value is vertical, zero-point energy. A member may never have been made. Each ion has the lowest form that any start reached. Other isomers weren't searched for, and may lie lower. The check that follows covers only the members that are marked as within it. On 16 measured thresholds of dissociative ionisation (of halomethanes, three hydrides and three carbonyls), ωB97M-V is off by a mean of 0.25 eV (2.1%), which passes the limit of 3% that was set beforehand, as do its trends."], "members": [{"member": "e⁻ + VO → V⁺ + O + 2 e⁻", "note": "ωB97M-V is 0.68 eV from CCSD(T) for this value, so the main value is unsure. CCSD(T) is unsure, since its triples move it by 1.03 eV for this value.", "ωB97M-V": 12.68, "PBE0-D3(BJ)": 12.96, "r²SCAN-D4": 13.5, "B2GP-PLYP-D3(BJ)": 13.12, "CCSD(T)": 13.35}, {"member": "e⁻ + VOBr → VBr⁺ + O + 2 e⁻", "note": "ωB97M-V is 0.46 eV from CCSD(T) for this value, so the main value is unsure. CCSD(T) is unsure, since its triples move it by 0.93 eV for this value. Its own record has more doubts.", "ωB97M-V": 13.67, "PBE0-D3(BJ)": 13.64, "r²SCAN-D4": 13.87, "B2GP-PLYP-D3(BJ)": 14.01, "CCSD(T)": 14.13}, {"member": "e⁻ + VOBr2 → VBr2⁺ + O + 2 e⁻", "note": "ωB97M-V is 0.48 eV from CCSD(T) for this value, so the main value is unsure. CCSD(T) is unsure, since its triples move it by 0.80 eV for this value.", "ωB97M-V": 14.46, "PBE0-D3(BJ)": 14.34, "r²SCAN-D4": 14.8, "B2GP-PLYP-D3(BJ)": 15.03, "CCSD(T)": 14.93}, {"member": "e⁻ + VOBr3 → VBr3⁺ + O + 2 e⁻", "note": "ωB97M-V is 0.46 eV from CCSD(T) for this value, so the main value is unsure. CCSD(T) is unsure, since its triples move it by 0.81 eV for this value.", "ωB97M-V": 14.29, "PBE0-D3(BJ)": 14.19, "r²SCAN-D4": 14.67, "B2GP-PLYP-D3(BJ)": 15.07, "CCSD(T)": 14.75}], "agreement": {"margin": 0.05, "all methods": {"on_each_member's_sign": {"agree": 4, "disagree": 0}, "on_each_pair's_order": {"agree": 5, "disagree": 0, "too_close_to_tell": 1}}, "PBE0-D3(BJ) against ωB97M-V": {"on_each_member's_sign": {"agree": 4, "disagree": 0}, "on_each_pair's_order": {"agree": 6, "disagree": 0}, "mean_difference": 0.0075, "mean_absolute_difference_as_percent_of_the_mean_size": 1.0, "mean_absolute_difference_in_changes_between_members_as_percent_of_their_mean_size": 21.3}, "r²SCAN-D4 against ωB97M-V": {"on_each_member's_sign": {"agree": 4, "disagree": 0}, "on_each_pair's_order": {"agree": 6, "disagree": 0}, "mean_difference": 0.435, "mean_absolute_difference_as_percent_of_the_mean_size": 3.2, "mean_absolute_difference_in_changes_between_members_as_percent_of_their_mean_size": 31.9}, "B2GP-PLYP-D3(BJ) against ωB97M-V": {"on_each_member's_sign": {"agree": 4, "disagree": 0}, "on_each_pair's_order": {"agree": 5, "disagree": 0, "too_close_to_tell": 1}, "mean_difference": 0.532, "mean_absolute_difference_as_percent_of_the_mean_size": 3.9, "mean_absolute_difference_in_changes_between_members_as_percent_of_their_mean_size": 24.3}, "CCSD(T) against ωB97M-V": {"on_each_member's_sign": {"agree": 4, "disagree": 0}, "on_each_pair's_order": {"agree": 6, "disagree": 0}, "mean_difference": 0.515, "mean_absolute_difference_as_percent_of_the_mean_size": 3.7, "mean_absolute_difference_in_changes_between_members_as_percent_of_their_mean_size": 10.7}}}, {"quantity": "the threshold at 0 K of dissociative attachment, with the electron on what remains, in eV", "methods_and_checks": ["A threshold is the least energy that an electron has to bring for the parts at rest, with no barrier or resonance calculated, and a negative one means that the step gives out energy. Single points in PySCF, in a triple-zeta basis with diffuse functions (quadruple zeta for CCSD(T)), on ωB97X-D3(BJ) structures, with a shared spin–orbit shift and, unless the value is vertical, zero-point energy. A member may never have been made. Each ion has the lowest form that any start reached. Other isomers weren't searched for, and may lie lower. Thresholds of attachment aren't checked against measurements."], "members": [{"member": "e⁻ + VO → V⁻ + O", "note": "ωB97M-V is 0.52 eV from CCSD(T) for this value, so the main value is unsure. CCSD(T) is unsure, since its triples move it by 0.76 eV for this value.", "ωB97M-V": 5.6, "PBE0-D3(BJ)": 5.8, "r²SCAN-D4": 6.22, "B2GP-PLYP-D3(BJ)": 6.11, "CCSD(T)": 6.12}, {"member": "e⁻ + VOBr → VBr⁻ + O", "note": "The methods disagree on the spin of VBr⁻: the sextet is lower in PBE0-D3(BJ) and r²SCAN-D4, by up to 0.15 eV. The relaxed VBr⁻ is taken as the quartet in every method. ωB97M-V is 0.39 eV from CCSD(T) for this value, so the main value is unsure. Its own record has more doubts.", "ωB97M-V": 5.08, "PBE0-D3(BJ)": 5.2, "r²SCAN-D4": 5.55, "B2GP-PLYP-D3(BJ)": 5.5, "CCSD(T)": 5.46}, {"member": "e⁻ + VOBr2 → VBr2⁻ + O", "note": "ωB97M-V is 0.77 eV from CCSD(T) for this value, so the main value is unsure. CCSD(T) is unsure, since its triples move it by 1.36 eV for this value.", "ωB97M-V": 3.66, "PBE0-D3(BJ)": 3.68, "r²SCAN-D4": 4.48, "B2GP-PLYP-D3(BJ)": 4.45, "CCSD(T)": 4.43}, {"member": "e⁻ + VOBr3 → VBr3⁻ + O", "note": "ωB97M-V is 1.27 eV from CCSD(T) for this value, so the main value is unsure. CCSD(T) is unsure, since its triples move it by 2.21 eV for this value.", "ωB97M-V": 1.75, "PBE0-D3(BJ)": 2.16, "r²SCAN-D4": 3.32, "B2GP-PLYP-D3(BJ)": 3.62, "CCSD(T)": 3.03}], "agreement": {"margin": 0.05, "all methods": {"on_each_member's_sign": {"agree": 4, "disagree": 0}, "on_each_pair's_order": {"agree": 6, "disagree": 0}}, "PBE0-D3(BJ) against ωB97M-V": {"on_each_member's_sign": {"agree": 4, "disagree": 0}, "on_each_pair's_order": {"agree": 6, "disagree": 0}, "mean_difference": 0.188, "mean_absolute_difference_as_percent_of_the_mean_size": 4.7, "mean_absolute_difference_in_changes_between_members_as_percent_of_their_mean_size": 9.6}, "r²SCAN-D4 against ωB97M-V": {"on_each_member's_sign": {"agree": 4, "disagree": 0}, "on_each_pair's_order": {"agree": 6, "disagree": 0}, "mean_difference": 0.87, "mean_absolute_difference_as_percent_of_the_mean_size": 21.6, "mean_absolute_difference_in_changes_between_members_as_percent_of_their_mean_size": 27.0}, "B2GP-PLYP-D3(BJ) against ωB97M-V": {"on_each_member's_sign": {"agree": 4, "disagree": 0}, "on_each_pair's_order": {"agree": 6, "disagree": 0}, "mean_difference": 0.898, "mean_absolute_difference_as_percent_of_the_mean_size": 22.3, "mean_absolute_difference_in_changes_between_members_as_percent_of_their_mean_size": 35.7}, "CCSD(T) against ωB97M-V": {"on_each_member's_sign": {"agree": 4, "disagree": 0}, "on_each_pair's_order": {"agree": 6, "disagree": 0}, "mean_difference": 0.737, "mean_absolute_difference_as_percent_of_the_mean_size": 18.3, "mean_absolute_difference_in_changes_between_members_as_percent_of_their_mean_size": 22.7}}}]}